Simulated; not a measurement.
{"formula": "Zr6CoGa2H10", "space_group": "P-62c", "property": "magnetic ground state among collinear orders", "method": {"name": "r²SCAN", "program": "dft", "known_error": "On metals of V to Ni other than oxides and halides in our tests, it told rightly whether a magnet has a net moment or is an antiferromagnet in 82 of 96, made strong magnets' net moments 14% too large on average, and gave moments to 13 of 22 that have no magnetic order. Its competing phases and elements may have used any of our builds. Put on one zero, their energies agreed within 0.13 meV per atom in nine of ten, but about one magnetic run in fifty ended in another state."}, "notes": ["The moments are spins alone, and a site's is that within a sphere whose radius is about 0.4 of its atom's shortest bond.", "Plain r²SCAN's moments in the antiferromagnetic metals that we tested were about right where the measured ones are large, but 1 to 2 μB too high where those are about 2 μB or less. Plain r²SCAN also gives moments, small or large, to many metals that have no magnetic order."], "caution": "Some of these results are doubtful; see the notes after them.", "structure": {"cell": {"a": 8.05, "c": 7.085}, "sites": [["Zr", "6g", 0.2649, 0, 0], ["Zr", "6h", 0.0481, 0.6263, 0.25], ["Co", "2b", 0, 0, 0.25], ["Ga", "4f", "1/3", "2/3", 0.5507], ["H", "2a", 0, 0, 0], ["H", "6g", 0.723, 0, 0], ["H", "6h", 0.113, 0.409, 0.25], ["H", "6h", 0.2396, 0.1203, 0.25]], "relaxed_in": "r²SCAN", "starting_structure": "a calculated one from the Materials Cloud three-dimensional crystals database, as copied in the data set Massive Atomic Diversity"}, "values": {"magnetic_order": "antiferromagnetic", "kind_of_order_is_decided_in_this_method": true, "net_moment_μB_per_formula_unit": 0.0, "site_moments_μB": {"Co": [1.0, -1.0]}, "list_of_orders": [{"order": "the ground state's order (spins opposed in all of the Co–Co pairs at 3.56 Å and none at 8.03 Å)", "energy_meV_per_magnetic_atom": -48}, {"order": "spins opposed in all of the Co–Co pairs at 3.56 Å and 2/3 at 8.03 Å", "energy_meV_per_magnetic_atom": -40}, {"order": "spins opposed in half of the Co–Co pairs at 3.56 Å and none at 8.03 Å", "energy_meV_per_magnetic_atom": -6.5}, {"order": "parallel spins (0.8 μB on Co)", "energy_meV_per_magnetic_atom": 0}]}, "ground_state": {"method": "r²SCAN", "program": "dft", "energy_above_hull_meV_per_atom": 95}, "notes_on_the_results": {"notes": ["By their coarse meshes of k-points, the list's energies can be several meV off.", "Spins are opposed in all of the Co–Co pairs at 3.54 Å. The spins form alternating (001) layers, 3.5 Å apart.", "This is the lowest state found from seven collinear starts. The list's distances and energies, per Co, are from rougher runs with fewer k-points, on the structure relaxed from parallel spins. With the two compared states relaxed and with the full k-points, this state lies 56 meV per Co below parallel spins. The list leaves out further states, from +0.4 up.", "The ground state's bands, in r²SCAN, touch or overlap only slightly, and that functional can close a real gap."]}}